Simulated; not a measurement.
{"series": "A molecule breaks one of a surface atom's bonds (the etchant: HX; the proton's relay: none; the surface: Si(110), with one H on each top Si atom; the site: 1; the bond: to *SiH (a chain bond); the atom's end groups: X; the atom's bonds to the solid: 3)", "what_changes": "the halogen X", "about": "These values are gathered from the members' own records, and the series may have further members that aren't given here. A pair of members is compared in the methods that have both. The methods disagree on it if two put it in opposite orders, each by more than any stated margin, and it's otherwise too close to tell if one is within that margin. Signs are counted likewise. A percentage is null where the mean size is within the margin. Agreement between methods doesn't show that they're right.", "quantities": [{"quantity": "the barrier from the lowest earlier minimum on the surface to the saddle, in eV", "methods_and_checks": [{"for": ["F", "Cl", "I"], "about": "Plane-wave PAW DFT on slabs in VASP 6.6.1, with no zero-point terms. A learned potential proposed the structures, r²SCAN+rVV10 converged them, and any other method is a single point on those. Where 17 saddles from the same search were set against experiments, mostly for small molecules on silicon and metals, r²SCAN+rVV10's energy from the gas was off by 0.38 eV on average (70% of their mean size), and too low in 16. Against seven measured activation energies of eliminations from silanes, halodisilanes and germanes in the gas, r²SCAN+rVV10 with zero-point terms was off by 0.18 eV on average (8%), and missed our mark on the changes between like reactions (0.28 eV off, or about 100% of their mean size). On those molecules ωB97M-V (7%) and CCSD(T) (5%) met our marks. The highest step of one atom's removal didn't predict the measured activation energies of eight whole etches of Si and SiO₂, and missed our mark. Three of those, all by halogens or their atoms, had a stage for which no path to a stable product was found, and the other five were off by 0.8 eV on average (about 80%). These checks, and any counts of repeated searches, are from calculations in our DFT code, another code. The quickest 26 of 28 steps that were searched afresh in both codes had the same sort of outcome, though in one a search found only a part of the path. Their r²SCAN+rVV10 barriers and other energies differed by a mean 0.018 eV (under 2%), and by at most 0.05 eV but for two reaction energies (0.13 and 0.28 eV), whose searches probably found different products. The other 2 weren't compared. RPBE has no dispersion term, so can put a state that dispersion binds, as it does a large adsorbed molecule, far too high. The methods' agreement is therefore also counted without it. A value “on a cluster” is a hybrid's on the slab, corrected to the named method on a cluster that is cut from it, and so isn't independent of that hybrid's."}, {"for": ["Br"], "about": "Plane-wave PAW DFT on slabs in VASP 6.6.1, with no zero-point terms. A learned potential proposed the structures, r²SCAN+rVV10 converged them, and any other method is a single point on those. Where 17 saddles from the same search were set against experiments, mostly for small molecules on silicon and metals, r²SCAN+rVV10's energy from the gas was off by 0.38 eV on average (70% of their mean size), and too low in 16. Against seven measured activation energies of eliminations from silanes, halodisilanes and germanes in the gas, r²SCAN+rVV10 with zero-point terms was off by 0.18 eV on average (8%), and missed our mark on the changes between like reactions (0.28 eV off, or about 100% of their mean size). On those molecules ωB97M-V (7%) and CCSD(T) (5%) met our marks. The highest step of one atom's removal didn't predict the measured activation energies of eight whole etches of Si and SiO₂, and missed our mark. Three of those, all by halogens or their atoms, had a stage for which no path to a stable product was found, and the other five were off by 0.8 eV on average (about 80%). These checks, and any counts of repeated searches, are from calculations in our DFT code, another code. The quickest 26 of 28 steps that were searched afresh in both codes had the same sort of outcome, though in one a search found only a part of the path. Their r²SCAN+rVV10 barriers and other energies differed by a mean 0.018 eV (under 2%), and by at most 0.05 eV but for two reaction energies (0.13 and 0.28 eV), whose searches probably found different products. The other 2 weren't compared. RPBE has no dispersion term, so can put a state that dispersion binds, as it does a large adsorbed molecule, far too high. The methods' agreement is therefore also counted without it."}], "members": [{"member": "F", "r²SCAN+rVV10": 1.81, "CCSD(T) on a cluster": 2.21, "HSE06-D3(BJ)": 2.03, "rev-vdW-DF2": 1.75, "RPBE": 1.94, "ωB97M-V on a cluster": 2.07}, {"member": "Cl", "r²SCAN+rVV10": 2.01, "CCSD(T) on a cluster": 2.29, "HSE06-D3(BJ)": 2.15, "rev-vdW-DF2": 1.9, "RPBE": 2.24, "ωB97M-V on a cluster": 2.18}, {"member": "Br", "note": "No path was found."}, {"member": "I", "note": "The path rises with no saddle."}], "agreement": {"margin": 0.03, "all methods but CCSD(T) on a cluster and RPBE and ωB97M-V on a cluster": {"on_each_member's_sign": {"agree": 2, "disagree": 0}, "on_each_pair's_order": {"agree": 1, "disagree": 0}}, "all methods": {"on_each_member's_sign": {"agree": 2, "disagree": 0}, "on_each_pair's_order": {"agree": 1, "disagree": 0}}, "HSE06-D3(BJ) against r²SCAN+rVV10": {"on_each_member's_sign": {"agree": 2, "disagree": 0}, "on_each_pair's_order": {"agree": 1, "disagree": 0}, "mean_difference": 0.18, "mean_absolute_difference_as_percent_of_the_mean_size": 9.4, "mean_absolute_difference_in_changes_between_members_as_percent_of_their_mean_size": 40.0}, "rev-vdW-DF2 against r²SCAN+rVV10": {"on_each_member's_sign": {"agree": 2, "disagree": 0}, "on_each_pair's_order": {"agree": 1, "disagree": 0}, "mean_difference": -0.085, "mean_absolute_difference_as_percent_of_the_mean_size": 4.5, "mean_absolute_difference_in_changes_between_members_as_percent_of_their_mean_size": 25.0}, "CCSD(T) on a cluster against r²SCAN+rVV10": {"on_each_member's_sign": {"agree": 2, "disagree": 0}, "on_each_pair's_order": {"agree": 1, "disagree": 0}, "mean_difference": 0.34, "mean_absolute_difference_as_percent_of_the_mean_size": 17.8, "mean_absolute_difference_in_changes_between_members_as_percent_of_their_mean_size": 60.0}, "RPBE against r²SCAN+rVV10": {"on_each_member's_sign": {"agree": 2, "disagree": 0}, "on_each_pair's_order": {"agree": 1, "disagree": 0}, "mean_difference": 0.18, "mean_absolute_difference_as_percent_of_the_mean_size": 9.4, "mean_absolute_difference_in_changes_between_members_as_percent_of_their_mean_size": 50.0}, "ωB97M-V on a cluster against r²SCAN+rVV10": {"on_each_member's_sign": {"agree": 2, "disagree": 0}, "on_each_pair's_order": {"agree": 1, "disagree": 0}, "mean_difference": 0.215, "mean_absolute_difference_as_percent_of_the_mean_size": 11.3, "mean_absolute_difference_in_changes_between_members_as_percent_of_their_mean_size": 45.0}}}, {"quantity": "the largest rise on the whole way from the reactants to the products, any desorption included, in eV", "methods_and_checks": [{"for": ["F", "Cl", "I"], "about": "Plane-wave PAW DFT on slabs in VASP 6.6.1, with no zero-point terms. A learned potential proposed the structures, r²SCAN+rVV10 converged them, and any other method is a single point on those. Where 17 saddles from the same search were set against experiments, mostly for small molecules on silicon and metals, r²SCAN+rVV10's energy from the gas was off by 0.38 eV on average (70% of their mean size), and too low in 16. Against seven measured activation energies of eliminations from silanes, halodisilanes and germanes in the gas, r²SCAN+rVV10 with zero-point terms was off by 0.18 eV on average (8%), and missed our mark on the changes between like reactions (0.28 eV off, or about 100% of their mean size). On those molecules ωB97M-V (7%) and CCSD(T) (5%) met our marks. The highest step of one atom's removal didn't predict the measured activation energies of eight whole etches of Si and SiO₂, and missed our mark. Three of those, all by halogens or their atoms, had a stage for which no path to a stable product was found, and the other five were off by 0.8 eV on average (about 80%). These checks, and any counts of repeated searches, are from calculations in our DFT code, another code. The quickest 26 of 28 steps that were searched afresh in both codes had the same sort of outcome, though in one a search found only a part of the path. Their r²SCAN+rVV10 barriers and other energies differed by a mean 0.018 eV (under 2%), and by at most 0.05 eV but for two reaction energies (0.13 and 0.28 eV), whose searches probably found different products. The other 2 weren't compared. RPBE has no dispersion term, so can put a state that dispersion binds, as it does a large adsorbed molecule, far too high. The methods' agreement is therefore also counted without it. A value “on a cluster” is a hybrid's on the slab, corrected to the named method on a cluster that is cut from it, and so isn't independent of that hybrid's."}, {"for": ["Br"], "about": "Plane-wave PAW DFT on slabs in VASP 6.6.1, with no zero-point terms. A learned potential proposed the structures, r²SCAN+rVV10 converged them, and any other method is a single point on those. Where 17 saddles from the same search were set against experiments, mostly for small molecules on silicon and metals, r²SCAN+rVV10's energy from the gas was off by 0.38 eV on average (70% of their mean size), and too low in 16. Against seven measured activation energies of eliminations from silanes, halodisilanes and germanes in the gas, r²SCAN+rVV10 with zero-point terms was off by 0.18 eV on average (8%), and missed our mark on the changes between like reactions (0.28 eV off, or about 100% of their mean size). On those molecules ωB97M-V (7%) and CCSD(T) (5%) met our marks. The highest step of one atom's removal didn't predict the measured activation energies of eight whole etches of Si and SiO₂, and missed our mark. Three of those, all by halogens or their atoms, had a stage for which no path to a stable product was found, and the other five were off by 0.8 eV on average (about 80%). These checks, and any counts of repeated searches, are from calculations in our DFT code, another code. The quickest 26 of 28 steps that were searched afresh in both codes had the same sort of outcome, though in one a search found only a part of the path. Their r²SCAN+rVV10 barriers and other energies differed by a mean 0.018 eV (under 2%), and by at most 0.05 eV but for two reaction energies (0.13 and 0.28 eV), whose searches probably found different products. The other 2 weren't compared. RPBE has no dispersion term, so can put a state that dispersion binds, as it does a large adsorbed molecule, far too high. The methods' agreement is therefore also counted without it."}], "members": [{"member": "F", "r²SCAN+rVV10": 1.81, "CCSD(T) on a cluster": 2.21, "HSE06-D3(BJ)": 2.03, "rev-vdW-DF2": 1.75, "RPBE": 1.94, "ωB97M-V on a cluster": 2.07}, {"member": "Cl", "r²SCAN+rVV10": 2.01, "CCSD(T) on a cluster": 2.29, "HSE06-D3(BJ)": 2.15, "rev-vdW-DF2": 1.9, "RPBE": 2.24, "ωB97M-V on a cluster": 2.18}, {"member": "Br", "note": "No path was found."}, {"member": "I", "note": "No saddle was found.", "r²SCAN+rVV10": 1.92, "CCSD(T) on a cluster": 2.06, "HSE06-D3(BJ)": 1.93, "rev-vdW-DF2": 1.8, "RPBE": 2.21, "ωB97M-V on a cluster": 1.96}], "agreement": {"margin": 0.03, "all methods but CCSD(T) on a cluster and RPBE and ωB97M-V on a cluster": {"on_each_member's_sign": {"agree": 3, "disagree": 0}, "on_each_pair's_order": {"agree": 2, "disagree": 1}}, "all methods": {"on_each_member's_sign": {"agree": 3, "disagree": 0}, "on_each_pair's_order": {"agree": 1, "disagree": 1, "too_close_to_tell": 1}}, "HSE06-D3(BJ) against r²SCAN+rVV10": {"on_each_member's_sign": {"agree": 3, "disagree": 0}, "on_each_pair's_order": {"agree": 2, "disagree": 1}, "mean_difference": 0.123, "mean_absolute_difference_as_percent_of_the_mean_size": 6.4, "mean_absolute_difference_in_changes_between_members_as_percent_of_their_mean_size": 105.0}, "rev-vdW-DF2 against r²SCAN+rVV10": {"on_each_member's_sign": {"agree": 3, "disagree": 0}, "on_each_pair's_order": {"agree": 3, "disagree": 0}, "mean_difference": -0.0967, "mean_absolute_difference_as_percent_of_the_mean_size": 5.1, "mean_absolute_difference_in_changes_between_members_as_percent_of_their_mean_size": 30.0}, "CCSD(T) on a cluster against r²SCAN+rVV10": {"on_each_member's_sign": {"agree": 3, "disagree": 0}, "on_each_pair's_order": {"agree": 2, "disagree": 1}, "mean_difference": 0.273, "mean_absolute_difference_as_percent_of_the_mean_size": 14.3, "mean_absolute_difference_in_changes_between_members_as_percent_of_their_mean_size": 130.0}, "RPBE against r²SCAN+rVV10": {"on_each_member's_sign": {"agree": 3, "disagree": 0}, "on_each_pair's_order": {"agree": 2, "disagree": 0, "too_close_to_tell": 1}, "mean_difference": 0.217, "mean_absolute_difference_as_percent_of_the_mean_size": 11.3, "mean_absolute_difference_in_changes_between_members_as_percent_of_their_mean_size": 80.0}, "ωB97M-V on a cluster against r²SCAN+rVV10": {"on_each_member's_sign": {"agree": 3, "disagree": 0}, "on_each_pair's_order": {"agree": 2, "disagree": 1}, "mean_difference": 0.157, "mean_absolute_difference_as_percent_of_the_mean_size": 8.2, "mean_absolute_difference_in_changes_between_members_as_percent_of_their_mean_size": 110.0}}}, {"quantity": "the saddle's energy from the gas, in eV", "methods_and_checks": [{"for": ["F", "Cl", "I"], "about": "Plane-wave PAW DFT on slabs in VASP 6.6.1, with no zero-point terms. A learned potential proposed the structures, r²SCAN+rVV10 converged them, and any other method is a single point on those. Where 17 saddles from the same search were set against experiments, mostly for small molecules on silicon and metals, r²SCAN+rVV10's energy from the gas was off by 0.38 eV on average (70% of their mean size), and too low in 16. Against seven measured activation energies of eliminations from silanes, halodisilanes and germanes in the gas, r²SCAN+rVV10 with zero-point terms was off by 0.18 eV on average (8%), and missed our mark on the changes between like reactions (0.28 eV off, or about 100% of their mean size). On those molecules ωB97M-V (7%) and CCSD(T) (5%) met our marks. The highest step of one atom's removal didn't predict the measured activation energies of eight whole etches of Si and SiO₂, and missed our mark. Three of those, all by halogens or their atoms, had a stage for which no path to a stable product was found, and the other five were off by 0.8 eV on average (about 80%). These checks, and any counts of repeated searches, are from calculations in our DFT code, another code. The quickest 26 of 28 steps that were searched afresh in both codes had the same sort of outcome, though in one a search found only a part of the path. Their r²SCAN+rVV10 barriers and other energies differed by a mean 0.018 eV (under 2%), and by at most 0.05 eV but for two reaction energies (0.13 and 0.28 eV), whose searches probably found different products. The other 2 weren't compared. RPBE has no dispersion term, so can put a state that dispersion binds, as it does a large adsorbed molecule, far too high. The methods' agreement is therefore also counted without it. A value “on a cluster” is a hybrid's on the slab, corrected to the named method on a cluster that is cut from it, and so isn't independent of that hybrid's."}, {"for": ["Br"], "about": "Plane-wave PAW DFT on slabs in VASP 6.6.1, with no zero-point terms. A learned potential proposed the structures, r²SCAN+rVV10 converged them, and any other method is a single point on those. Where 17 saddles from the same search were set against experiments, mostly for small molecules on silicon and metals, r²SCAN+rVV10's energy from the gas was off by 0.38 eV on average (70% of their mean size), and too low in 16. Against seven measured activation energies of eliminations from silanes, halodisilanes and germanes in the gas, r²SCAN+rVV10 with zero-point terms was off by 0.18 eV on average (8%), and missed our mark on the changes between like reactions (0.28 eV off, or about 100% of their mean size). On those molecules ωB97M-V (7%) and CCSD(T) (5%) met our marks. The highest step of one atom's removal didn't predict the measured activation energies of eight whole etches of Si and SiO₂, and missed our mark. Three of those, all by halogens or their atoms, had a stage for which no path to a stable product was found, and the other five were off by 0.8 eV on average (about 80%). These checks, and any counts of repeated searches, are from calculations in our DFT code, another code. The quickest 26 of 28 steps that were searched afresh in both codes had the same sort of outcome, though in one a search found only a part of the path. Their r²SCAN+rVV10 barriers and other energies differed by a mean 0.018 eV (under 2%), and by at most 0.05 eV but for two reaction energies (0.13 and 0.28 eV), whose searches probably found different products. The other 2 weren't compared. RPBE has no dispersion term, so can put a state that dispersion binds, as it does a large adsorbed molecule, far too high. The methods' agreement is therefore also counted without it."}], "members": [{"member": "F", "r²SCAN+rVV10": 1.51, "CCSD(T) on a cluster": 1.97, "HSE06-D3(BJ)": 1.76, "rev-vdW-DF2": 1.48, "RPBE": 1.85, "ωB97M-V on a cluster": 1.8}, {"member": "Cl", "r²SCAN+rVV10": 1.82, "CCSD(T) on a cluster": 2.11, "HSE06-D3(BJ)": 1.92, "rev-vdW-DF2": 1.7, "RPBE": 2.25, "ωB97M-V on a cluster": 1.99}, {"member": "Br", "note": "No path was found."}, {"member": "I", "note": "The path rises with no saddle."}], "agreement": {"margin": 0.03, "all methods but CCSD(T) on a cluster and RPBE and ωB97M-V on a cluster": {"on_each_member's_sign": {"agree": 2, "disagree": 0}, "on_each_pair's_order": {"agree": 1, "disagree": 0}}, "all methods": {"on_each_member's_sign": {"agree": 2, "disagree": 0}, "on_each_pair's_order": {"agree": 1, "disagree": 0}}, "HSE06-D3(BJ) against r²SCAN+rVV10": {"on_each_member's_sign": {"agree": 2, "disagree": 0}, "on_each_pair's_order": {"agree": 1, "disagree": 0}, "mean_difference": 0.175, "mean_absolute_difference_as_percent_of_the_mean_size": 10.5, "mean_absolute_difference_in_changes_between_members_as_percent_of_their_mean_size": 48.4}, "rev-vdW-DF2 against r²SCAN+rVV10": {"on_each_member's_sign": {"agree": 2, "disagree": 0}, "on_each_pair's_order": {"agree": 1, "disagree": 0}, "mean_difference": -0.075, "mean_absolute_difference_as_percent_of_the_mean_size": 4.5, "mean_absolute_difference_in_changes_between_members_as_percent_of_their_mean_size": 29.0}, "CCSD(T) on a cluster against r²SCAN+rVV10": {"on_each_member's_sign": {"agree": 2, "disagree": 0}, "on_each_pair's_order": {"agree": 1, "disagree": 0}, "mean_difference": 0.375, "mean_absolute_difference_as_percent_of_the_mean_size": 22.5, "mean_absolute_difference_in_changes_between_members_as_percent_of_their_mean_size": 54.8}, "RPBE against r²SCAN+rVV10": {"on_each_member's_sign": {"agree": 2, "disagree": 0}, "on_each_pair's_order": {"agree": 1, "disagree": 0}, "mean_difference": 0.385, "mean_absolute_difference_as_percent_of_the_mean_size": 23.1, "mean_absolute_difference_in_changes_between_members_as_percent_of_their_mean_size": 29.0}, "ωB97M-V on a cluster against r²SCAN+rVV10": {"on_each_member's_sign": {"agree": 2, "disagree": 0}, "on_each_pair's_order": {"agree": 1, "disagree": 0}, "mean_difference": 0.23, "mean_absolute_difference_as_percent_of_the_mean_size": 13.8, "mean_absolute_difference_in_changes_between_members_as_percent_of_their_mean_size": 38.7}}}, {"quantity": "the adsorption energy, in eV", "methods_and_checks": [{"for": ["F", "Cl", "I"], "about": "Plane-wave PAW DFT on slabs in VASP 6.6.1, with no zero-point terms. A learned potential proposed the structures, r²SCAN+rVV10 converged them, and any other method is a single point on those. Where 17 saddles from the same search were set against experiments, mostly for small molecules on silicon and metals, r²SCAN+rVV10's energy from the gas was off by 0.38 eV on average (70% of their mean size), and too low in 16. Against seven measured activation energies of eliminations from silanes, halodisilanes and germanes in the gas, r²SCAN+rVV10 with zero-point terms was off by 0.18 eV on average (8%), and missed our mark on the changes between like reactions (0.28 eV off, or about 100% of their mean size). On those molecules ωB97M-V (7%) and CCSD(T) (5%) met our marks. The highest step of one atom's removal didn't predict the measured activation energies of eight whole etches of Si and SiO₂, and missed our mark. Three of those, all by halogens or their atoms, had a stage for which no path to a stable product was found, and the other five were off by 0.8 eV on average (about 80%). These checks, and any counts of repeated searches, are from calculations in our DFT code, another code. The quickest 26 of 28 steps that were searched afresh in both codes had the same sort of outcome, though in one a search found only a part of the path. Their r²SCAN+rVV10 barriers and other energies differed by a mean 0.018 eV (under 2%), and by at most 0.05 eV but for two reaction energies (0.13 and 0.28 eV), whose searches probably found different products. The other 2 weren't compared. RPBE has no dispersion term, so can put a state that dispersion binds, as it does a large adsorbed molecule, far too high. The methods' agreement is therefore also counted without it. A value “on a cluster” is a hybrid's on the slab, corrected to the named method on a cluster that is cut from it, and so isn't independent of that hybrid's."}, {"for": ["Br"], "about": "Plane-wave PAW DFT on slabs in VASP 6.6.1, with no zero-point terms. A learned potential proposed the structures, r²SCAN+rVV10 converged them, and any other method is a single point on those. Where 17 saddles from the same search were set against experiments, mostly for small molecules on silicon and metals, r²SCAN+rVV10's energy from the gas was off by 0.38 eV on average (70% of their mean size), and too low in 16. Against seven measured activation energies of eliminations from silanes, halodisilanes and germanes in the gas, r²SCAN+rVV10 with zero-point terms was off by 0.18 eV on average (8%), and missed our mark on the changes between like reactions (0.28 eV off, or about 100% of their mean size). On those molecules ωB97M-V (7%) and CCSD(T) (5%) met our marks. The highest step of one atom's removal didn't predict the measured activation energies of eight whole etches of Si and SiO₂, and missed our mark. Three of those, all by halogens or their atoms, had a stage for which no path to a stable product was found, and the other five were off by 0.8 eV on average (about 80%). These checks, and any counts of repeated searches, are from calculations in our DFT code, another code. The quickest 26 of 28 steps that were searched afresh in both codes had the same sort of outcome, though in one a search found only a part of the path. Their r²SCAN+rVV10 barriers and other energies differed by a mean 0.018 eV (under 2%), and by at most 0.05 eV but for two reaction energies (0.13 and 0.28 eV), whose searches probably found different products. The other 2 weren't compared. RPBE has no dispersion term, so can put a state that dispersion binds, as it does a large adsorbed molecule, far too high. The methods' agreement is therefore also counted without it."}], "members": [{"member": "F", "r²SCAN+rVV10": -0.3, "CCSD(T) on a cluster": -0.25, "HSE06-D3(BJ)": -0.26, "rev-vdW-DF2": -0.28, "RPBE": -0.09, "ωB97M-V on a cluster": -0.27}, {"member": "Cl", "r²SCAN+rVV10": -0.2, "CCSD(T) on a cluster": -0.18, "HSE06-D3(BJ)": -0.22, "rev-vdW-DF2": -0.2, "RPBE": 0.01, "ωB97M-V on a cluster": -0.19}, {"member": "Br", "r²SCAN+rVV10": -0.21, "HSE06-D3(BJ)": -0.26, "rev-vdW-DF2": -0.23, "RPBE": 0.02}, {"member": "I", "r²SCAN+rVV10": -0.21, "CCSD(T) on a cluster": -0.23, "HSE06-D3(BJ)": -0.31, "rev-vdW-DF2": -0.24, "RPBE": 0.03, "ωB97M-V on a cluster": -0.23}], "agreement": {"margin": 0.03, "all methods but CCSD(T) on a cluster and RPBE and ωB97M-V on a cluster": {"on_each_member's_sign": {"agree": 4, "disagree": 0}, "on_each_pair's_order": {"agree": 1, "disagree": 1, "too_close_to_tell": 4}}, "all methods": {"on_each_member's_sign": {"agree": 1, "disagree": 0, "too_close_to_tell": 3}, "on_each_pair's_order": {"agree": 1, "disagree": 1, "too_close_to_tell": 4}}, "HSE06-D3(BJ) against r²SCAN+rVV10": {"on_each_member's_sign": {"agree": 4, "disagree": 0}, "on_each_pair's_order": {"agree": 1, "disagree": 1, "too_close_to_tell": 4}, "mean_difference": -0.0325, "mean_absolute_difference_as_percent_of_the_mean_size": 22.8, "mean_absolute_difference_in_changes_between_members_as_percent_of_their_mean_size": 150.0}, "rev-vdW-DF2 against r²SCAN+rVV10": {"on_each_member's_sign": {"agree": 4, "disagree": 0}, "on_each_pair's_order": {"agree": 3, "disagree": 0, "too_close_to_tell": 3}, "mean_difference": -0.0075, "mean_absolute_difference_as_percent_of_the_mean_size": 7.6, "mean_absolute_difference_in_changes_between_members_as_percent_of_their_mean_size": 56.7}, "RPBE against r²SCAN+rVV10": {"on_each_member's_sign": {"agree": 1, "disagree": 0, "too_close_to_tell": 3}, "on_each_pair's_order": {"agree": 3, "disagree": 0, "too_close_to_tell": 3}, "mean_difference": 0.223, "mean_absolute_difference_as_percent_of_the_mean_size": 96.7, "mean_absolute_difference_in_changes_between_members_as_percent_of_their_mean_size": 36.7}, "CCSD(T) on a cluster against r²SCAN+rVV10": {"on_each_member's_sign": {"agree": 3, "disagree": 0}, "on_each_pair's_order": {"agree": 1, "disagree": 0, "too_close_to_tell": 2}, "mean_difference": 0.0167, "mean_absolute_difference_as_percent_of_the_mean_size": 12.7, "mean_absolute_difference_in_changes_between_members_as_percent_of_their_mean_size": 70.0}, "ωB97M-V on a cluster against r²SCAN+rVV10": {"on_each_member's_sign": {"agree": 3, "disagree": 0}, "on_each_pair's_order": {"agree": 2, "disagree": 0, "too_close_to_tell": 1}, "mean_difference": 0.00667, "mean_absolute_difference_as_percent_of_the_mean_size": 8.5, "mean_absolute_difference_in_changes_between_members_as_percent_of_their_mean_size": 50.0}}}, {"quantity": "the reaction energy, in eV", "methods_and_checks": [{"for": ["F", "Cl", "I"], "about": "Plane-wave PAW DFT on slabs in VASP 6.6.1, with no zero-point terms. A learned potential proposed the structures, r²SCAN+rVV10 converged them, and any other method is a single point on those. Where 17 saddles from the same search were set against experiments, mostly for small molecules on silicon and metals, r²SCAN+rVV10's energy from the gas was off by 0.38 eV on average (70% of their mean size), and too low in 16. Against seven measured activation energies of eliminations from silanes, halodisilanes and germanes in the gas, r²SCAN+rVV10 with zero-point terms was off by 0.18 eV on average (8%), and missed our mark on the changes between like reactions (0.28 eV off, or about 100% of their mean size). On those molecules ωB97M-V (7%) and CCSD(T) (5%) met our marks. The highest step of one atom's removal didn't predict the measured activation energies of eight whole etches of Si and SiO₂, and missed our mark. Three of those, all by halogens or their atoms, had a stage for which no path to a stable product was found, and the other five were off by 0.8 eV on average (about 80%). These checks, and any counts of repeated searches, are from calculations in our DFT code, another code. The quickest 26 of 28 steps that were searched afresh in both codes had the same sort of outcome, though in one a search found only a part of the path. Their r²SCAN+rVV10 barriers and other energies differed by a mean 0.018 eV (under 2%), and by at most 0.05 eV but for two reaction energies (0.13 and 0.28 eV), whose searches probably found different products. The other 2 weren't compared. RPBE has no dispersion term, so can put a state that dispersion binds, as it does a large adsorbed molecule, far too high. The methods' agreement is therefore also counted without it. A value “on a cluster” is a hybrid's on the slab, corrected to the named method on a cluster that is cut from it, and so isn't independent of that hybrid's."}, {"for": ["Br"], "about": "Plane-wave PAW DFT on slabs in VASP 6.6.1, with no zero-point terms. A learned potential proposed the structures, r²SCAN+rVV10 converged them, and any other method is a single point on those. Where 17 saddles from the same search were set against experiments, mostly for small molecules on silicon and metals, r²SCAN+rVV10's energy from the gas was off by 0.38 eV on average (70% of their mean size), and too low in 16. Against seven measured activation energies of eliminations from silanes, halodisilanes and germanes in the gas, r²SCAN+rVV10 with zero-point terms was off by 0.18 eV on average (8%), and missed our mark on the changes between like reactions (0.28 eV off, or about 100% of their mean size). On those molecules ωB97M-V (7%) and CCSD(T) (5%) met our marks. The highest step of one atom's removal didn't predict the measured activation energies of eight whole etches of Si and SiO₂, and missed our mark. Three of those, all by halogens or their atoms, had a stage for which no path to a stable product was found, and the other five were off by 0.8 eV on average (about 80%). These checks, and any counts of repeated searches, are from calculations in our DFT code, another code. The quickest 26 of 28 steps that were searched afresh in both codes had the same sort of outcome, though in one a search found only a part of the path. Their r²SCAN+rVV10 barriers and other energies differed by a mean 0.018 eV (under 2%), and by at most 0.05 eV but for two reaction energies (0.13 and 0.28 eV), whose searches probably found different products. The other 2 weren't compared. RPBE has no dispersion term, so can put a state that dispersion binds, as it does a large adsorbed molecule, far too high. The methods' agreement is therefore also counted without it."}], "members": [{"member": "F", "r²SCAN+rVV10": -0.42, "CCSD(T) on a cluster": -0.33, "HSE06-D3(BJ)": -0.23, "rev-vdW-DF2": -0.27, "RPBE": 0.25, "ωB97M-V on a cluster": -0.43}, {"member": "Cl", "r²SCAN+rVV10": 0.86, "CCSD(T) on a cluster": 0.89, "HSE06-D3(BJ)": 0.83, "rev-vdW-DF2": 0.83, "RPBE": 1.52, "ωB97M-V on a cluster": 0.76}, {"member": "Br", "r²SCAN+rVV10": 1.13, "HSE06-D3(BJ)": 1.03, "rev-vdW-DF2": 1.03, "RPBE": 1.72}, {"member": "I", "note": "It's to the lowest product found, which is at another bond or site than the path. The path's own is +1.71 eV in r²SCAN+rVV10.", "r²SCAN+rVV10": 1.53, "HSE06-D3(BJ)": 1.35, "rev-vdW-DF2": 1.34, "RPBE": 2.02}], "agreement": {"margin": 0.03, "all methods but CCSD(T) on a cluster and RPBE and ωB97M-V on a cluster": {"on_each_member's_sign": {"agree": 4, "disagree": 0}, "on_each_pair's_order": {"agree": 6, "disagree": 0}}, "all methods": {"on_each_member's_sign": {"agree": 3, "disagree": 1}, "on_each_pair's_order": {"agree": 6, "disagree": 0}}, "HSE06-D3(BJ) against r²SCAN+rVV10": {"on_each_member's_sign": {"agree": 4, "disagree": 0}, "on_each_pair's_order": {"agree": 6, "disagree": 0}, "mean_difference": -0.03, "mean_absolute_difference_as_percent_of_the_mean_size": 12.7, "mean_absolute_difference_in_changes_between_members_as_percent_of_their_mean_size": 19.3}, "rev-vdW-DF2 against r²SCAN+rVV10": {"on_each_member's_sign": {"agree": 4, "disagree": 0}, "on_each_pair's_order": {"agree": 6, "disagree": 0}, "mean_difference": -0.0425, "mean_absolute_difference_as_percent_of_the_mean_size": 11.9, "mean_absolute_difference_in_changes_between_members_as_percent_of_their_mean_size": 17.8}, "RPBE against r²SCAN+rVV10": {"on_each_member's_sign": {"agree": 3, "disagree": 1}, "on_each_pair's_order": {"agree": 6, "disagree": 0}, "mean_difference": 0.603, "mean_absolute_difference_as_percent_of_the_mean_size": 61.2, "mean_absolute_difference_in_changes_between_members_as_percent_of_their_mean_size": 10.0}, "CCSD(T) on a cluster against r²SCAN+rVV10": {"on_each_member's_sign": {"agree": 2, "disagree": 0}, "on_each_pair's_order": {"agree": 1, "disagree": 0}, "mean_difference": 0.06, "mean_absolute_difference_as_percent_of_the_mean_size": 9.4, "mean_absolute_difference_in_changes_between_members_as_percent_of_their_mean_size": 4.7}, "ωB97M-V on a cluster against r²SCAN+rVV10": {"on_each_member's_sign": {"agree": 2, "disagree": 0}, "on_each_pair's_order": {"agree": 1, "disagree": 0}, "mean_difference": -0.055, "mean_absolute_difference_as_percent_of_the_mean_size": 8.6, "mean_absolute_difference_in_changes_between_members_as_percent_of_their_mean_size": 7.0}}}]}